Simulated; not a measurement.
{"formula": "MgHf6Zr", "space_group": "Amm2", "property": "electric field gradients and quadrupole couplings", "method": {"name": "r²SCAN", "program": "dft", "known_error": "In our tests on 74 crystals, 83 quadrupole couplings of various elements lay typically 10% from the measured ones, and within 25% four times in five, though small ones can be far off."}, "notes": ["The gradients are for atoms at rest. Vzz is the tensor's principal value of largest size. A coupling is the size of eQVzz/h, for the isotope's tabulated quadrupole moment Q (Stone, IAEA, INDC(NDS)-0833, 2021). A site's number counts its element's sites in the structure's order.", "Spin–orbit coupling is left out, which can move the gradients at and beside Hf. In our tests it moved some heavy elements' by next to nothing, and Bi's in Bi₂Se₃ by over half."], "caution": "Some of these results are doubtful; see the notes after them.", "values": {"sites": {"Mg": {"Vzz_1e21_V_per_m2": 0.61, "asymmetry": 0.03, "Vzz_axis": "along a", "isotope": "25Mg", "quadrupole_coupling_size_MHz": 2.91, "highest_NQR_line_MHz": 0.874}, "Hf1": {"Vzz_1e21_V_per_m2": -11.0, "asymmetry": 0.18, "isotope": "177Hf", "quadrupole_coupling_size_MHz": 893, "highest_NQR_line_MHz": 191}, "Hf2": {"Vzz_1e21_V_per_m2": 7.57, "asymmetry": 0.32, "isotope": "177Hf", "quadrupole_coupling_size_MHz": 617, "highest_NQR_line_MHz": 131}, "Hf3": {"Vzz_1e21_V_per_m2": -11.5, "asymmetry": 0.21, "isotope": "177Hf", "quadrupole_coupling_size_MHz": 938, "highest_NQR_line_MHz": 200}, "Hf4": {"Vzz_1e21_V_per_m2": 11.6, "asymmetry": 0.57, "isotope": "177Hf", "quadrupole_coupling_size_MHz": 949, "highest_NQR_line_MHz": 196}, "Zr": {"Vzz_1e21_V_per_m2": 5.47, "asymmetry": 0.32, "isotope": "91Zr", "quadrupole_coupling_size_MHz": 23.3, "highest_NQR_line_MHz": 6.86}}}, "structure": {"cell": {"a": 5.053, "b": 6.386, "c": 11.068}, "sites": [["Mg", "2a", 0, 0, 0], ["Hf", "2a", 0, 0, 0.4968], ["Hf", "2b", 0.5, 0, 0.3325], ["Hf", "4d", 0, 0.2444, 0.2503], ["Hf", "4e", 0.5, 0.2506, 0.5827], ["Zr", "2b", 0.5, 0, 0.8327]], "relaxed_in": "r²SCAN", "starting_structure": "a calculated one from the Alexandria database"}, "ground_state": {"method": "r²SCAN", "program": "dft", "energy_above_hull_meV_per_atom": 56, "magnetic_order": "none"}, "notes_on_the_results": {"notes": ["At Hf1, Hf2, Hf3, Hf4 and Zr, a coarser mesh of k-points may change the gradient by up to a quarter, or by 0.04 × 10²¹ V/m² where it is small."]}, "run_times": {"this_property": ["r²SCAN single point with electric field gradients, 2 runs (8 atoms): 1.8 min (2,160 k-points) and 2.4 min (1,100 k-points) on 16 vCPUs (Intel Xeon)."]}}